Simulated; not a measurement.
{"formula": "C28H16N10NiS4", "space_group": "I-4", "property": "refractive index and optical absorption", "method": {"name": "r²SCAN+rVV10 by independent particles, moved to HSE06's gap, without excitons, local fields, phonons or spin–orbit coupling", "program": "dft", "known_error": "We have no test on magnets, and in our tests on 54 other crystals with direct gaps over 1.2 eV, it missed the refractive index measured below the gap by 3% on average."}, "notes": ["In a magnet one shift for all transitions is crude, and those within an ion's own shell, which colour many such crystals, are missing.", "HSE06 can open a false gap in a magnetic chalcogenide, pnictide or intermetallic compound of V, Cr, Fe, Co or Ni that is really a metal, or make a real gap far too wide: in one of our tests three times the measured one.", "The onsets share the error of HSE06's gap. In our tests on 44 magnetic insulators of 3d metals, HSE06 missed the measured gap, mostly an edge of absorption, by 0.7 eV on average, and was usually too wide.", "Coordinates of k are in the reciprocal axes of the conventional cell.", "The remaining notes are on the crystal's structure and ground state.", "Without a U, the gap in r²SCAN+rVV10 of a compound with moments on an open d shell can be several times too narrow.", "r²SCAN+rVV10 can choose the wrong magnetic order, or give one to a crystal that really has none."], "caution": "The crystal's structure or ground state is in some doubt; see the notes after the results.", "values": {"refractive_index_at_long_wavelengths": 2.06, "electronic_permittivity": 4.26, "refractive_index_at_589_nm": 2.34, "refractive_index_at_589_nm_by_polarisation": {"across c": 2.39, "along c": 2.23}, "birefringence_at_long_wavelengths": 0.055, "birefringence_at_589_nm": 0.168, "abbe_number": null, "onset_of_direct_absorption_at_1_per_μm_eV": 2.61, "onset_above_band_gap_eV": 0.38, "onset_of_direct_absorption_at_10_per_μm_eV": 2.66, "direct_absorption_at_589_nm_per_μm": 0, "efficiency_of_an_ideal_solar_cell_0.5_μm_thick_by_direct_absorption_percent": 11.8}, "structure": {"cell": {"a": 10.257, "c": 12.779}, "sites": [["Ni", "2a", 0, 0, 0], ["C", "8g", 0.0057, 0.2829, 0.4792], ["C", "8g", 0.0215, 0.2767, 0.5871], ["C", "8g", 0.0765, 0.6804, 0.6551], ["C", "8g", 0.0816, 0.1923, 0.1426], ["C", "8g", 0.1104, 0.6655, 0.4412], ["C", "8g", 0.1231, 0.2896, 0.9906], ["C", "8g", 0.1316, 0.3071, 0.8826], ["N", "4e", 0, 0, 0.1593], ["N", "8g", 0.0414, 0.1001, 0.2123], ["N", "8g", 0.0766, 0.1804, 0.0398], ["H", "8g", 0.0617, 0.6863, 0.7388], ["H", "8g", 0.0805, 0.2466, 0.4268], ["H", "8g", 0.1102, 0.2357, 0.619], ["H", "8g", 0.1011, 0.2295, 0.8305], ["S", "8g", 0.145, 0.339, 0.1877]], "relaxed_in": "r²SCAN+rVV10", "starting_structure": "a measured one from the Crystallography Open Database"}, "ground_state": {"method": "r²SCAN+rVV10", "program": "dft", "energy_above_hull_meV_per_atom": 268, "magnetic_order": "ferromagnetic", "kind_of_order_is_decided_in_this_method": false}, "notes_on_the_results": {"notes": ["Every transition is moved up by 0.90 eV, which makes the least direct gap 2.29 eV, as in HSE06. The band gap in HSE06 is 2.23 eV, and without phonons nothing is absorbed between the two.", "The transition across r²SCAN+rVV10's least direct gap, at the zone-boundary point k = (0.5, 0.5, 0), is weak: its Kane energy 2|p|²/m is 0.04 eV, as a mean over polarisations (0.06 across c and 0.00 along c). The first transition at that point whose mean Kane energy is 1 eV or more lies 0.35 eV higher.", "Direct absorption that is under 1 per μm, but can still matter in a thick piece, begins at the least direct gap of 2.29 eV.", "Some polarisation reaches 1 per μm at 2.41 eV, and at 2.74 eV all of them do, a spread of 0.33 eV. By axis, it is first reached at 2.41 eV across c and 2.74 eV along c. In between, the strongest absorption falls back to 0.54 per μm, at 2.56 eV.", "Up to 9 eV, the mean ε₂, smoothed by 0.1 eV, has 5 peaks, of which the lowest in energy and the most prominent are 8.0 at 2.9 eV, 2.2 at 3.6 eV, 5.1 at 5.8 eV and 2.0 at 7.0 eV.", "The mean index rises by 0.5751 from 656 to 486 nm, for an Abbe number of 2.3, which doesn't count, since the crystal absorbs at or near those wavelengths.", "Sunlight (AM1.5G) offers 10.1 mA/cm² above the band gap of 2.23 eV, of which a film 500 nm thick on a mirror, with no reflection at its front, absorbs 6.7 by direct transitions. With only the radiative loss of a perfect absorber with that gap, a film's efficiency would be 11.8%.", "The remaining notes are on the crystal's structure and ground state.", "The magnetic order is undecided, since the lowest states are too close to rank with confidence. The spins lie 9.7 Å or more apart and hardly couple, so they would be paramagnetic at all but the lowest temperatures."]}, "run_times": {"this_property": ["HSE06 single point with band energies (59 atoms, 16 k-points, bands at 2 k-points, spin-polarised): 60 s on 16 vCPUs (AMD EPYC).", "r²SCAN+rVV10 single point with independent-particle optics (59 atoms, 4×4×4 k-mesh, 270 bands, k·p interpolation between the k-points, spin-polarised): 77 s on 16 vCPUs (AMD EPYC).", "r²SCAN+rVV10 single point with independent-particle optics (59 atoms, 4×4×4 k-mesh, 1 k-point for the optics, 77 empty bands, spin-polarised): 2.2 min on 16 vCPUs (Intel Xeon).", "Together these used 71 vCPU-minutes."]}}